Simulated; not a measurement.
{"formula": "TlHgRhF6", "space_group": "P312", "property": "relaxed structure and formation energy", "method": {"name": "r²SCAN", "program": "our DFT code", "known_error": "On oxides and halides in our tests, it missed measured formation enthalpies by 0.07 eV per atom and volumes by 1% on average. Its competing phases and elements may have used any of our builds. Put on one zero, their energies agreed within 0.13 meV per atom in nine of ten, but about one magnetic run in fifty ended in another state."}, "notes": ["A learned potential took the relaxation's first steps, and DFT finished it. No distortion of lower symmetry was looked for, except any that an order of spins or orbitals brings, so the crystal may be unstable against one.", "The values with spin–orbit coupling rest on a further run, with no atom moved. All the others leave it out. In our tests on six compounds, our DFT code and VASP differed by 0.01 eV per atom on average in the coupling's effect on the formation energy.", "The hull is built from a list of measured and predicted phases of these elements, in the same method. Most of those were relaxed by a learned potential and then loosely by DFT, which in a few left the potential's cell as it was.", "In our tests the cohesive energies of 22 transition metals missed by 0.4 eV per atom on average, and a compound carries its elements' errors in proportion.", "Without spin–orbit coupling, which lowers free atoms of Tl, Pb, Bi and Po, the cohesive energy is too high.", "Our list of phases has no other structure of this formula, so none was compared.", "In our tests on compounds of Rh, Ir, Pd, Pt or Au with oxygen or a halogen, the gap in r²SCAN was typically 30 to 50% narrower than HSE06's, which may itself be too wide.", "With spin–orbit coupling a gap in r²SCAN is usually too narrow, so it needn't be nearer the real one than the gap without."], "structure": {"cell": {"a": 5.845, "c": 5.591}, "sites": [["Tl", "1a", 0, 0, 0], ["Hg", "1d", "1/3", "2/3", 0.5], ["Rh", "1f", "2/3", "1/3", 0.5], ["F", "6l", 0.3884, 0.0447, 0.6932]], "relaxed_in": "r²SCAN", "before_relaxation": {"source": "a calculated one from the Alexandria database", "space_group": "P312", "cell": {"a": 5.973, "c": 5.607}, "sites": [["Tl", "1a", 0, 0, 0], ["Hg", "1d", "1/3", "2/3", 0.5], ["Rh", "1f", "2/3", "1/3", 0.5], ["F", "6l", 0.39, 0.0461, 0.6946]]}}, "values": {"formation_energy_eV_per_atom": -1.785, "energy_above_hull_meV_per_atom": 18, "cohesive_energy_eV_per_atom": 3.26, "band_gap_eV": 2.01, "gap_is_direct": false, "least_direct_gap_eV": 2.18, "density_g_per_cm3": 6.24, "volume_Å3_per_atom": 18.38, "magnetic_order": "none", "formation_energy_with_spin_orbit_eV_per_atom": -1.757, "band_gap_with_spin_orbit_eV": 1.84, "least_direct_gap_with_spin_orbit_eV": 2.01, "dimensions_of_bonding": 3, "is_polar": false, "nearest_neighbours_Å": {"Rh–F": 1.98, "Hg–F": 2.33, "Tl–F": 2.75}, "neighbours": {"Tl": "6 F at 2.75 Å [TlF₆ octahedron, angles 85 to 102°]", "Hg": "6 F at 2.33 Å", "Rh": "6 F at 1.98 Å [RhF₆ octahedron, angles 85 to 93°]", "F": "1 Rh at 1.98 Å, 1 Hg at 2.33 Å (Rh–F–Hg 103°) and 1 Tl at 2.75 Å"}, "shortest_distances_of_other_pairs_Å": {"Hg–Rh": 3.37}, "lowest_mixture_of_other_formulas": [{"formula": "TlRhF4", "space_group": "C2/c", "share_of_atoms": 0.667, "formation_energy_eV_per_atom": -1.897, "structure_is_from": "OQMD"}, {"formula": "HgF2", "space_group": "Fm-3m", "share_of_atoms": 0.333, "formation_energy_eV_per_atom": -1.614, "structure_is_from": "the Materials Project"}], "energy_above_that_mixture_meV_per_atom": 18}, "notes_on_the_results": {"notes": ["Through its 6 F, Tl shares corners with 6 Hg and 6 Rh. Through its 6 F, Hg shares edges with 3 Rh, and corners with 6 Tl. Through its 6 F, Rh shares edges with 3 Hg, and corners with 6 Tl.", "The formation energy is relative to hcp Tl, solid Hg, fcc Rh and F₂ molecules.", "No moments survive from a start with parallel spins.", "The band gap is indirect, from a point near k = (0.33, 0.33, 0.22) to a point near k = (0.67, −0.33, 0.27). The least direct gap lies at a point near k = (0.67, −0.33, 0.29). Here k is in the reciprocal axes of the conventional cell."]}, "run_times": {"relaxation_and_ground_state": ["The learned potential PET-MAD, first guess at the structure, which DFT may not use (9 atoms): 10 s on 4 vCPUs (AMD EPYC).", "Our DFT code, r²SCAN single point, 2 runs (9 atoms, 4×4×4 k-mesh): 9 s and 15 s (spin-polarised) on 4 vCPUs (Intel Xeon).", "Our DFT code, r²SCAN relaxation (9 atoms, 4×4×4 k-mesh, 7 steps): 25 s on 4 vCPUs (Intel Xeon).", "Our DFT code, r²SCAN relaxation (9 atoms, 7×7×7 k-mesh, 2 steps): 12 s on 16 vCPUs (Intel Xeon).", "Our DFT code, r²SCAN single point with band energies, 3 runs (9 atoms, 4×4×4 k-mesh): from 15 s (bands at 28 k-points) to 21 s (bands at 54 k-points) on 4 vCPUs (Intel Xeon), summing to 56 s.", "Our DFT code, r²SCAN+SOC single point with band energies (9 atoms, 4×4×4 k-mesh, bands at 12 k-points): 24 s on 4 vCPUs (Intel Xeon).", "Our DFT code, r²SCAN+SOC single point with band energies (9 atoms, 4×4×4 k-mesh, with a search for the band edges over many further k-points): 7 s on 16 vCPUs (Intel Xeon).", "Together these used 14 vCPU-minutes."]}}